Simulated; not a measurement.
{"film": "amorphous In–Ga–Zn oxide (In:Ga:Zn = 1:3:6)", "defect": "one Cl in place of an O", "series": "Cl atoms in place of O in amorphous In–Ga–Zn oxide (In:Ga:Zn = 1:3:6), from site to site", "method": "Plane-wave PAW DFT in our DFT code, at the one k-point (¼, ¼, ¼) and at the film's own fixed lattice. r²SCAN found the structures, with the middle of a smooth cutoff at 330 eV in the searches and then at 540 eV. HSE06, DD-PBE0 and HISS are single points at those structures, at 510 eV. DD-PBE0 has 1/ε∞ = 0.288 of exact exchange, by the film's calculated ε∞, and HISS is a double range-separated hybrid. An even number of electrons was relaxed without spin, and then tested for a lower magnetic state in r²SCAN, but not in the hybrids. \"HSE06, relaxed\" is no single point, but has each structure converged again in HSE06. At each charge DFT relaxed starting structures about the site. Where a first round of those gave a form of the wanted sort, with an even number of electrons, a learned potential proposed more. The lowest form of that sort was taken, which needn't be the lowest in the cell. Where hops were searched, it then settled, step by step, into any lower minimum that it reaches with its charge kept, either over less than 0.2 eV or, if that minimum is no hop away, by a way no higher than its lowest hop. The film wasn't annealed about it. At +1 it's the ion Cl⁻ at the chosen O's site, or within 2.5 Å of it. At −1, r²SCAN searched for a form that traps two further electrons on metals, of which one lies within 4.2 Å of that site or of the ion. Where there is none, or the level (+1/−1) lies over the conduction edge, it's a shallow donor as far as this search shows, and any such trap is at most metastable. Its starts had the ion at or beside its site, so that form and level are for an ion that has had no time to diffuse away. Parting into a neutral vacancy and a distant ion is often lower, and is estimated apart, where both were calculated. That adds the vacancy's formation energy to that of the added ion that is its cell's lowest in r²SCAN, with no interaction or barrier. Charge 0 wasn't searched, since all three traps of one electron that we tested gave it to the band in a larger cell. A formation energy has the Fermi level at the same method's conduction edge, counts Cl from ½Cl₂ and O from ½O₂ at rest, and has Kumagai and Oba's correction for a charge's images. A level (q/q′) is the Fermi level at which those charges' lowest forms tie. Unless they say otherwise, levels are counted from the same method's conduction edge in the perfect cell, with its atoms at rest, so a positive one is in the band. The valence edge is that cell's highest filled level, and a level under it means that the holes would rather be in the band. Two charges' forms may lie at different places, and what is calculated from both then includes the energy of that move. The edges are from a 2×2×2 mesh through Γ. Electrons that spread over more than a quarter of the atoms are the band's, and give no value. Atoms' charges and spins, lengths and harmonic wavenumbers are r²SCAN's, the last with all but the defect's own atoms held. A free energy adds the ideal gases, those atoms' modes and an O₂'s spin states, less the chosen O's three modes for each O of the film that those atoms include or replace, and no other change in the film's vibrations or edges. To see whether the glass itself had relaxed, each of r²SCAN's forms was undone and relaxed, which can miss a gain. A form one hop away wasn't, and may include one. It's the end of a hop that was recorded, and others may end lower. In, Ga and Zn count as bonded to O, F or N within 2.65, 2.35 and 2.5 Å, and to Cl within 0.35 more. Two anions are bonded within 2.1 Å, or 2.3 with Cl. A metal's count of O leaves out an added O₂. Its bond to O is broken or made if it passes that length by 0.15 Å on both sides. Coordinates are in Å from the middle of the defect's anions, or from the O that has most of a lone hole, as are a form's distances to the chosen site and to other forms. The film's change leaves out any atom that is added or taken out, with its bonds.", "film's_making": "The film is modelled by 8 cubic, periodic and stoichiometric cells of 154 atoms, with no surface and no hydrogen of their own. A learned potential cooled each from a melt, at 10 K/ps from 1,900 to 700 K, at no pressure. r²SCAN relaxed the cells to zero pressure, though a cube keeps a shear stress of about 1 GPa, and aged them: it put a vacancy (neutral, and +2) or a proton at each O, or a hydride beside each metal atom, relaxed, undid that and relaxed again, and kept any form that was over 0.04 eV lower with no O–O or metal–metal bond. A wider search can still find lower ones. A sputtered or ALD film isn't made so, and its structure may differ.", "known_errors": "At 30 sites of ten such defects in three compositions, r²SCAN's search was repeated with up to twice the starts and other random shakes. Of their 55 forms, 51 kept their energy within 0.05 eV. The other four differed by 0.3 to 0.5 eV (20 to 35% of r²SCAN's mean gap), two each way, so a search can miss a lower form. The two that fell were among the five traps beside F or Cl, so the level (+1/−1) may well be too high, there by 0.15 eV. In cells four times as large, relaxed again in r²SCAN at the lower cutoff and with no new search, 55 formation energies moved by 0.13 eV, and 39 levels by 0.12 (root mean squares; both about 9% of that gap). Those of charged added O, of two holes and of two trapped electrons moved by up to 0.5. At the same structures, 16 r²SCAN levels differed in VASP by 0.04 eV, and 47 formation energies by 0.08 (root mean squares; 3 and 6% of that gap). At 15 sites this defect's formation energy at +1 was higher there, by 0.13 eV (9%) on average, for a reason that we haven't traced. From each method's conduction edge, 27 two-electron levels of added O, and of N, F or Cl in an O's place, lay on average 0.60 eV higher in r²SCAN than in the RPA with G₀W₀'s edge, and 0.42 higher in HSE06 (20 and 14% of G₀W₀'s gap). DD-PBE0's and HISS's differed from the RPA's by 2 and 4% of it (root mean squares).", "lab_check": "No energy or level of this defect in an amorphous film was compared with a measurement, so those and their trends with composition are unchecked. In crystals, the enthalpies of making ZnCl₂, GaCl₃ and InCl₃ from their metals' oxides and Cl₂, with O₂ given off, were compared with measured ones, at 298 K and with r²SCAN's harmonic modes. HSE06's were 0.06 eV off for each Cl (a root mean square; 25% of these small enthalpies), within our bar of 0.2 eV, r²SCAN's 28%, DD-PBE0's 24% and HISS's 9%. HSE06's changes between metals were off by 12% of the measured changes, within our bar of 50%. None has dispersion, which would lower these open crystals, so errors may cancel there. HSE06's gap of amorphous InGaZnO₄ is 21% under measured ones, and DD-PBE0's and HISS's are 8 to 9% over.", "cell": {"atoms": "In7 Ga21 Zn42 O84", "side_Å": 12.48, "film's_density_g/cm³": 5.44}, "site": "cell 8, site 103 (Ga2Zn), an O that was chosen at random, apart from its cell's others", "that_O_in_the_perfect_film": {"its_metals_(and_how_many_O_each_has)": "Ga at 1.82 Å (4 O), Ga at 1.83 Å (4 O), Zn at 1.98 Å (4 O)", "Bader_charge_e": -1.33, "electron's_potential_energy_over_the_mean_at_O_eV": -0.22, "atoms_within_3.5_Å_of_it_xyz": "O 0.00 0.00 0.00; Ga -0.63 0.08 -1.71; Ga -0.47 -1.51 0.93; Zn 1.24 1.07 1.11; O 0.84 0.68 -2.63; O -0.11 2.06 1.99; O 1.09 -2.32 1.38; O -1.23 -1.06 2.53; O -1.19 -1.55 -2.35; O -2.24 1.07 -1.85; O 1.95 2.43 -0.23; O -1.62 -2.69 0.19; Zn -1.93 2.13 1.30; Ga 2.17 1.72 -1.94; O 2.50 0.31 2.31"}, "cell's_gap_eV": {"r²SCAN": 1.4, "HSE06": 2.58, "DD-PBE0": 3.66, "HISS": 3.5, "HSE06, relaxed": 2.62}, "calculated_static_permittivity_in_the_correction": 11.7, "charges": [{"charge": "+1", "starting_structures": "26", "it_is": "a chloride ion", "its_anions": [{"atom": "Cl", "its_metals_(and_how_many_O_each_has)": "Zn at 2.36 Å (3 O), Ga at 2.56 Å (4 O)", "Bader_charge_e": -0.66}], "from_the_chosen_site_Å": 1.49, "film's_change": {"furthest_move": "Zn by 2.24 Å", "move_over_0.5_Å": "7 Zn, 13 O and 5 Ga", "bonds_broken": "1 In–O, 1 Ga–O and 9 Zn–O", "bonds_made": "4 Ga–O and 9 Zn–O"}, "atoms_within_3.5_Å_xyz": "Cl 0.00 0.00 0.00; Zn 0.21 1.62 1.71; Ga 0.78 2.02 -1.37; Ga -1.85 -0.52 1.95; O -0.38 -1.62 2.21; O -0.56 1.40 -2.46; Ga 1.37 -0.95 2.42; O 2.43 1.18 -1.38; O 0.72 2.93 0.33; O -2.31 -1.11 -1.73; O -1.61 1.38 2.36; Ga -2.23 0.60 -2.28; O 1.33 0.79 2.99; O 2.90 -1.05 1.37", "its_own_atoms'_wavenumbers_cm⁻¹": [247, 227, 125], "formation_energy_eV": {"r²SCAN": 2.4, "HSE06": 2.84, "DD-PBE0": 3.32, "HISS": 3.52, "HSE06, relaxed": 2.85}, "of_which_the_images'_correction_in_r²SCAN_eV": 0.12, "to_add_for_a_free_energy_eV": {"against": "1 bar of Cl₂ and 0.2 bar of O₂"}}, {"charge": "−1", "starting_structures": "40, of which 17 shared their charge with a band, or had no bond to hold it", "it_is": "a chloride ion, with two electrons trapped near it", "its_anions": [{"atom": "Cl", "its_metals_(and_how_many_O_each_has)": "Zn at 2.43 Å (4 O), Ga at 2.57 Å (5 O), Zn at 2.67 Å (4 O)", "Bader_charge_e": -0.7}], "trapped_electrons": {"of_the_highest_filled_level": "Ga with 3 O has 17% (and gains 0.72 e), Ga with 3 O has 13% (and gains 0.52 e)", "closest_of_those_metals": "Ga–Ga at 2.46 Å, against 3.08 in the perfect film"}, "from_the_chosen_site_Å": 3.43, "film's_change": {"furthest_move": "O by 0.94 Å", "move_over_0.5_Å": "3 O", "bonds_broken": "1 Zn–O", "bonds_made": "1 Ga–O and 1 Zn–O"}, "atoms_within_3.5_Å_xyz": "Cl 0.00 0.00 0.00; Zn -0.60 2.13 -0.99; Ga 0.72 -1.75 -1.73; Zn 0.31 -0.86 2.51; Ga 2.85 -0.54 0.36; O -0.63 2.68 1.07; O 2.07 -2.07 -0.41; O -0.61 -0.84 -2.80; O 2.12 -0.36 2.07; Zn -2.26 -0.32 -1.97; O -2.73 -1.22 -0.37; O -1.43 -0.10 2.70; O 1.12 2.00 -2.03; O -2.45 1.48 -1.35; O -0.38 -3.06 -0.78; Ga 2.70 0.88 -1.65; Zn -1.80 -2.72 0.54; O -0.30 -2.74 2.00; O 2.01 -0.48 -2.74; Zn -1.32 1.85 2.62; In -3.21 -0.09 1.34", "its_own_atoms'_wavenumbers_cm⁻¹": [240, 214, 174], "trapped_electrons'_Kohn–Sham_level_from_the_conduction_edge_eV": {"r²SCAN": -1.02, "HSE06": -1.81, "DD-PBE0": -2.8, "HISS": -2.47, "HSE06, relaxed": -1.82}, "formation_energy_eV": {"r²SCAN": 2.92, "HSE06": 2.91, "DD-PBE0": 2.5, "HISS": 2.88, "HSE06, relaxed": 2.88}, "of_which_the_images'_correction_in_r²SCAN_eV": 0.14, "to_add_for_a_free_energy_eV": {"against": "1 bar of Cl₂ and 0.2 bar of O₂"}}], "between_the_charges'_forms_in_r²SCAN_Å": {"+1 and −1": 4.6}, "levels_from_the_conduction_edge_eV": {"(+1/−1)": {"r²SCAN": 0.26, "HSE06": 0.04, "DD-PBE0": -0.41, "HISS": -0.32, "HSE06, relaxed": 0.02}}, "stablest_of_these_charges_at_the_conduction_edge,_before_any_hop": {"r²SCAN": "+1", "HSE06": "+1", "DD-PBE0": "−1", "HISS": "−1", "HSE06, relaxed": "+1"}, "those_methods_agree_on_it": false, "formation_energy_of_this_site's_bare_vacancy,_before_any_settling_elsewhere,_by_charge_eV": {"+2": {"r²SCAN": 4.56, "HSE06": 5.03, "DD-PBE0": 6.04, "HISS": 6.31, "HSE06, relaxed": 5.05}, "0": {"r²SCAN": 3.76, "HSE06": 3.63, "DD-PBE0": 3.71, "HISS": 4.04, "HSE06, relaxed": 3.63}}, "energy_of_filling_it_from_½Cl₂,_with_electrons_at_the_conduction_edge_eV": {"from charge 0 to +1": {"r²SCAN": -1.36, "HSE06": -0.79, "DD-PBE0": -0.39, "HISS": -0.52, "HSE06, relaxed": -0.78}, "from charge +2 to +1": {"r²SCAN": -2.17, "HSE06": -2.19, "DD-PBE0": -2.72, "HISS": -2.79, "HSE06, relaxed": -2.21}}, "if_it_parts_into_that_vacancy_and_a_distant_ion": {"added_ions_compared_in_this_cell": 1, "formation_energy_of_the_lowest_at_−1_eV": {"r²SCAN": -1.06, "HSE06": -0.93, "DD-PBE0": -1.43, "HISS": -1.4, "HSE06, relaxed": -0.95}, "its_sum_with_the_neutral_vacancy's_eV": {"r²SCAN": 2.69, "HSE06": 2.7, "DD-PBE0": 2.27, "HISS": 2.65, "HSE06, relaxed": 2.67}, "that_sum_over_the_searched_form_at_−1_eV": {"r²SCAN": -0.23, "HSE06": -0.22, "DD-PBE0": -0.22, "HISS": -0.23, "HSE06, relaxed": -0.21}, "level_(+1/−1)_with_that_sum,_from_the_conduction_edge_eV": {"r²SCAN": 0.15, "HSE06": -0.07, "DD-PBE0": -0.52, "HISS": -0.44, "HSE06, relaxed": -0.09}}, "notes": ["At charge +1, this is the form into which it settled while its hops were searched, 0.26 eV under the first search's lowest in r²SCAN. ", "At charge −1 the ion lies 3.4 Å from its site, so that form may be better seen as an added ion near a neutral vacancy.", "At charge +1, the film doesn't go back once the defect is undone, but in r²SCAN stays 0.94 eV over where it began.", "In r²SCAN, HSE06 and relaxed HSE06 it's a shallow donor here, unless the ion can leave its site behind, and this form at −1 is at most metastable."], "note_on_the_runs": "A run of rough relaxations has up to four, with the time of all and the steps of the longest.", "run_times": ["rough r²SCAN relaxations of a search, in our DFT code, 30 runs (154 atoms): 112 to 1,885 s each on 4 vCPUs (AMD EPYC, Intel Xeon).", "relaxations with a learned potential, and not DFT (154 atoms): 6 s on one shared H100.", "r²SCAN relaxation and single point, in our DFT code, 4 runs (154 atoms): 210 to 473 s each on 8 vCPUs (Intel Xeon).", "single points in HSE06, DD-PBE0, HISS, with the search for lower states, in our DFT code, 3 runs (154 atoms): 40 to 52 s each on one H100.", "HSE06 relaxation and single point, in our DFT code, 3 runs (154 atoms): 23 to 29 s each on one H100.", "r²SCAN force constants by finite differences, in our DFT code, 4 runs (154 atoms): 141 to 525 s each on 8 vCPUs (AMD EPYC, Intel Xeon).", "the molecule Cl₂ in each method, with its modes, in our DFT code (2 atoms): 319 s on 8 vCPUs (Intel Xeon).", "the molecule O₂ in each method, in our DFT code (2 atoms): 270 s on 8 vCPUs (AMD EPYC).", "rough r²SCAN relaxations of a search, in our DFT code (154 atoms): 61 s on 8 vCPUs (AMD EPYC).", "r²SCAN relaxation and single point, in our DFT code (154 atoms): 11 s on one H200.", "single points in HSE06, DD-PBE0, HISS, with the search for lower states, in our DFT code (154 atoms): 34 s on one H200.", "HSE06 relaxation and single point, in our DFT code (154 atoms): 21 s on one H200.", "single points in r²SCAN, HSE06, DD-PBE0, HISS, with the search for lower states, in our DFT code (154 atoms): 93 s on one H200.", "single points in HSE06, with the search for lower states, in our DFT code (154 atoms): 31 s on one H200."]}